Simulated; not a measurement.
{"formula": "Sc2Pt4GaAl", "space_group": "Amm2", "property": "relaxed structure and formation energy", "method": {"name": "r²SCAN", "program": "our DFT code", "known_error": "On alloys and other crystals with few anions or none in our tests, it missed measured formation enthalpies by 0.05 eV per atom and volumes by 1.5% on average. Its competing phases and elements may have used any of our builds. Put on one zero, their energies agreed within 0.13 meV per atom in nine of ten, but about one magnetic run in fifty ended in another state."}, "notes": ["A learned potential took the relaxation's first steps, and DFT finished it. No distortion of lower symmetry was looked for, except any that an order of spins or orbitals brings, so the crystal may be unstable against one.", "The values with spin–orbit coupling rest on a further run, with no atom moved. All the others leave it out. In our tests on six compounds, our DFT code and VASP differed by 0.01 eV per atom on average in the coupling's effect on the formation energy.", "The hull is built from a list of measured and predicted phases of these elements, in the same method. Most of those were relaxed by a learned potential and then loosely by DFT, which in a few left the potential's cell as it was.", "In our tests the cohesive energies of 22 transition metals missed by 0.4 eV per atom on average, and a compound carries its elements' errors in proportion.", "The states at the Fermi level are averaged over about 0.1 eV.", "A label such as Sc1 counts that element's sites, in the structure's order.", "The formation energy is relative to hcp Sc (ferromagnetic in r²SCAN, unlike the real metal; the moments lower that metal by about 40 meV per Sc atom), fcc Pt, α-Ga and fcc Al.", "Our list of phases has no other structure of this formula, so none was compared."], "structure": {"cell": {"a": 7.186, "b": 3.454, "c": 10.638}, "sites": [["Sc", "2a", 0, 0, 0], ["Sc", "2b", 0.5, 0, 0.0682], ["Pt", "4c", 0.2059, 0, 0.6614], ["Pt", "4c", 0.2987, 0, 0.4038], ["Ga", "2a", 0, 0, 0.276], ["Al", "2b", 0.5, 0, 0.7934]], "relaxed_in": "r²SCAN", "before_relaxation": {"source": "a calculated one from the Open Quantum Materials Database", "space_group": "Amm2", "cell": {"a": 7.232, "b": 3.473, "c": 10.717}, "sites": [["Sc", "2a", 0, 0, 0], ["Sc", "2b", 0.5, 0, 0.0682], ["Pt", "4c", 0.2064, 0, 0.6609], ["Pt", "4c", 0.299, 0, 0.4044], ["Ga", "2a", 0, 0, 0.2766], ["Al", "2b", 0.5, 0, 0.7927]]}}, "values": {"formation_energy_eV_per_atom": -1.155, "energy_above_hull_meV_per_atom": 37, "cohesive_energy_eV_per_atom": 5.81, "band_gap_eV": 0.0, "states_at_fermi_level_per_eV_per_atom": 0.5, "unenhanced_sommerfeld_coefficient_mJ_per_K2_per_mol_of_atoms": 1.17, "density_g_per_cm3": 12.16, "volume_Å3_per_atom": 16.5, "magnetic_order": "none", "formation_energy_with_spin_orbit_eV_per_atom": -1.126, "band_gap_with_spin_orbit_eV": 0.0, "states_at_fermi_level_with_spin_orbit_per_eV_per_atom": 0.5, "dimensions_of_bonding": 3, "is_polar": true, "nearest_neighbours_Å": {"Pt–Al": 2.54, "Pt–Ga": 2.54, "Sc–Pt": 2.85}, "neighbours": {"Sc1": "8 Pt (4 at 2.85 and 4 at 2.94 Å), 3 Ga at 2.94 Å and 4 Sc (2 at 3.45 and 2 at 3.67 Å)", "Sc2": "8 Pt (4 at 2.85 and 4 at 2.90 Å), 3 Al (1 at 2.92 and 2 at 2.95 Å) and 4 Sc (2 at 3.45 and 2 at 3.67 Å)", "Pt1": "1 Al at 2.54 Å, 2 Ga at 2.58 Å, 4 Pt (1 at 2.82, 1 at 2.96 and 2 at 3.17 Å) and 4 Sc (2 at 2.85 and 2 at 2.90 Å)", "Pt2": "1 Ga at 2.54 Å, 2 Al at 2.54 Å, 4 Pt (1 at 2.82, 1 at 2.89 and 2 at 3.17 Å) and 4 Sc (2 at 2.85 and 2 at 2.94 Å)", "Ga": "6 Pt (2 at 2.54 and 4 at 2.58 Å) and 3 Sc at 2.94 Å", "Al": "6 Pt at 2.54 Å and 3 Sc (1 at 2.92 and 2 at 2.95 Å)"}, "shortest_distances_of_other_pairs_Å": {"Ga–Ga": 3.45, "Al–Al": 3.45, "Ga–Al": 3.99}, "lowest_mixture_of_other_formulas": [{"formula": "ScPt3Al2", "space_group": "P6_3/mmc", "share_of_atoms": 0.375, "formation_energy_eV_per_atom": -1.243, "structure_is_by_analogy": true}, {"formula": "Sc4Pt7Ga6", "space_group": "Im-3m", "share_of_atoms": 0.354, "formation_energy_eV_per_atom": -1.093, "structure_is_from": "Alexandria"}, {"formula": "ScPt2", "space_group": "I4_1/amd", "share_of_atoms": 0.188, "formation_energy_eV_per_atom": -1.218, "structure_is_from": "Alexandria"}, {"formula": "ScPt", "space_group": "Cmcm", "share_of_atoms": 0.083, "formation_energy_eV_per_atom": -1.32, "structure_is_from": "OQMD"}], "energy_above_that_mixture_meV_per_atom": 37}, "notes_on_the_results": {"notes": ["The ScPt in the mixture lies 15 meV per atom below a measured form, which is in space group Pm-3m (COD 1523662).", "No lower state came from starting with parallel or opposed spins."]}, "run_times": {"relaxation_and_ground_state": ["The learned potential PET-MAD, first guess at the structure, which DFT may not use (8 atoms): 11 s on 4 vCPUs (AMD EPYC).", "Our DFT code, r²SCAN single point, 8 runs (8 atoms): from 11 s (240 k-points, light settings) to 27 s (750 k-points) on 4 vCPUs (AMD EPYC), summing to 2.4 min.", "Our DFT code, r²SCAN single point, 4 runs (16 atoms, spin-polarised, light settings): from 16 s (120 k-points) to 22 s (150 k-points) on 16 vCPUs (AMD EPYC), summing to 74 s.", "Our DFT code, r²SCAN relaxation (8 atoms, 288 k-points, 6 steps): 15 s on 16 vCPUs (Intel Xeon).", "Our DFT code, r²SCAN single point with band energies (8 atoms, 400 k-points, bands at 301 k-points): 13 s on 16 vCPUs (AMD EPYC).", "Our DFT code, r²SCAN single point with density of states (8 atoms, 144 k-points, 1,152-point k-mesh for the density of states): 27 s on 4 vCPUs (AMD EPYC).", "Our DFT code, r²SCAN+SOC single point with density of states (8 atoms, 144 k-points, 1,152-point k-mesh for the density of states): 32 s on 16 vCPUs (AMD EPYC).", "Together these used 48 vCPU-minutes."]}}